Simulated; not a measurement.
{"material": "amorphous Sb₁₇Ge₁₃Te₅₉Se₁₁", "nominal_atomic_percent": {"Ge": 13.0, "Sb": 17.0, "Se": 11.0, "Te": 59.0}, "how_its_cells_were_made": "A learned potential (a NEP) cooled 6 melts of about 100 atoms (starting temperature 1200 K) at 0.7 K/ps, under 0.3 GPa, and another, PET-MAD, annealed them. VASP, in r²SCAN+rVV10 without spin, then relaxed each glass's atoms and volume at 0 K. The melts were cooled under a load, which was chosen to bring six trial glasses near their measured densities. So fast a quench leaves more disorder than a real glass has, and the composition may really crystallise or unmix.", "cell": "Number 5 of 6. One cell's values scatter about the glass's.", "atoms_in_the_cell": {"Ge": 13, "Sb": 16, "Se": 11, "Te": 58}, "structure": {"method": "A learned potential's quench, last relaxed in r²SCAN+rVV10 by our DFT code.", "cubic_cell_side_angstrom": 14.901, "positions_angstrom": {"Ge": [[12.98, 13.45, 11.73], [3.19, 14.33, 13.71], [13.51, 8.53, 14.05], [2.21, 8.79, 10.21], [5.11, 1.88, 5.72], [2.77, 12.4, 8.44], [0.36, 4.15, 10.56], [11.79, 5.03, 6.84], [10.79, 5.87, 0.62], [13.16, 0.77, 0.41], [8.0, 0.36, 7.79], [10.93, 12.04, 9.05], [2.86, 3.76, 7.95]], "Sb": [[3.73, 2.29, 1.16], [14.77, 3.71, 2.41], [10.79, 8.67, 7.11], [6.28, 1.91, 12.58], [5.67, 10.35, 14.66], [2.56, 5.05, 11.84], [8.64, 6.07, 8.63], [10.02, 14.37, 2.56], [9.31, 10.51, 0.77], [14.56, 14.86, 8.13], [12.74, 10.85, 2.99], [8.32, 3.1, 0.79], [8.86, 10.87, 4.73], [12.4, 2.7, 12.33], [14.89, 13.87, 1.43], [10.75, 4.04, 3.59]], "Se": [[9.76, 5.41, 5.61], [12.92, 7.13, 6.55], [8.93, 5.77, 2.11], [12.32, 10.8, 7.55], [3.56, 6.78, 10.19], [2.8, 1.92, 6.4], [10.16, 4.1, 14.01], [12.08, 1.18, 2.52], [0.52, 4.24, 8.18], [2.9, 1.79, 13.6], [13.88, 2.93, 14.57]], "Te": [[6.55, 2.53, 7.78], [7.62, 0.46, 14.57], [1.92, 9.94, 12.49], [11.4, 0.09, 13.45], [12.8, 6.02, 2.33], [4.88, 9.93, 5.22], [2.94, 12.77, 5.83], [7.58, 12.03, 2.5], [11.12, 11.41, 11.6], [4.41, 5.58, 6.94], [0.28, 12.37, 9.27], [14.82, 6.34, 13.61], [10.59, 8.99, 3.28], [2.22, 8.71, 6.6], [8.38, 14.58, 10.29], [4.82, 8.42, 12.7], [3.81, 3.06, 10.29], [5.8, 3.56, 3.78], [0.44, 11.58, 5.5], [3.89, 9.66, 2.54], [12.89, 3.06, 5.5], [14.17, 14.1, 5.38], [1.59, 1.04, 2.73], [7.25, 5.67, 11.03], [5.38, 7.02, 2.2], [1.11, 7.76, 4.23], [0.18, 8.36, 8.72], [14.82, 1.65, 11.21], [10.42, 7.97, 9.82], [7.34, 8.42, 11.55], [0.33, 5.11, 4.96], [13.14, 5.59, 11.31], [14.64, 9.44, 1.28], [7.85, 11.62, 13.38], [0.87, 13.16, 13.75], [8.81, 1.66, 4.36], [4.8, 13.39, 11.85], [4.0, 14.46, 9.46], [11.78, 12.28, 0.74], [6.07, 4.2, 14.35], [2.27, 4.81, 1.25], [6.97, 13.07, 6.65], [11.34, 4.08, 9.21], [14.02, 10.16, 12.04], [3.58, 5.2, 4.23], [2.76, 12.34, 2.36], [4.11, 10.22, 8.99], [10.92, 8.02, 13.94], [7.28, 8.48, 7.66], [5.54, 14.54, 4.54], [8.59, 2.58, 11.02], [8.36, 11.75, 8.94], [10.89, 12.87, 4.81], [6.68, 7.75, 4.97], [11.87, 14.6, 9.32], [7.36, 8.2, 0.56], [4.67, 13.83, 0.93], [10.23, 1.28, 6.7]]}}, "density": {"method": "The volume that VASP's r²SCAN+rVV10 gave after the learned potential's quench.", "known_error": "It was about 4% under the measured density in 32 chalcogenide glasses and films.", "g_per_cm3": 5.6}, "thermal_conductivity": {"method": "Calculated by the harmonic theory of Allen and Feldman, in r²SCAN+rVV10 without spin, by our plane-wave PAW DFT code. That relaxed the cell's atoms again at its volume, to 0.003 eV/Å, and found its force constants by perturbation theory, at 300 eV and Γ. They were interpolated to 4×4×4 wavevectors. The long-ranged forces of the Born charges are left out in this cell, where the filled and empty levels at that k-point, which may be a defect's, lie within 0.5 eV, and the levels there are smeared by 0.05 eV. A mode's diffusivity sums its couplings to the others by the heat flux, and we gave that sum's delta function a Gaussian's standard deviation of 0.29 meV, which is four spacings of the lower half of the modes. The modes have Bose–Einstein statistics, and the structure is frozen at every temperature. Anharmonicity, the long free paths of sound waves, any electrons' heat and a film's interfaces are left out.", "known_error": "It usually reads low, and it failed its check on changes. For about 35 chalcogenide glasses and films at room temperature, it gave a median of about 0.75 of the measured value, and 0.6 to 1.15 for eight in ten. Most bulk selenides read about 0.7, as did Ge₂Sb₂Te₅, the best-measured film, while one laboratory's films and two Te-rich glasses mostly read high. It followed the changes among bulk Ge–Ga–Se glasses, but among like tellurides it did worse than assuming none. Other temperatures are unchecked, and many such glasses soften or crystallise below 600 K.", "cautions": ["Some of these results are doubtful; see the notes after them."], "at_300_k_w_per_m_k": 0.152, "along_x_y_and_z_at_300_k_w_per_m_k": [0.151, 0.147, 0.159], "by_temperature_w_per_m_k": {"100 K": 0.144, "150 K": 0.149, "200 K": 0.151, "250 K": 0.152, "300 K": 0.152, "400 K": 0.153, "500 K": 0.153, "600 K": 0.153}, "notes_on_the_results": {"cautions": ["In this cell, some interpolated modes away from Γ are imaginary, and are left out."]}}, "run_times": ["r²SCAN+rVV10 relaxation, perturbation theory and Allen–Feldman sums in our DFT code (98 atoms): 1,074 s on 16 vCPUs (AMD EPYC)."]}